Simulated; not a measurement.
{"series": "A molecule parts over two of the surface's atoms (the proton's relay: none; the surface: hydroxylated monoclinic HfO₂(-111), with 2.3 terminal OH and 2.3 bridging OH per nm²; the atoms to which its halves are drawn: Hf and OH)", "what_changes": "the etchant", "about": "These values are gathered from the members' own records, and the series may have further members that aren't given here. A pair of members is compared in the methods that have both. The methods disagree on it if two put it in opposite orders, each by more than any stated margin, and it's otherwise too close to tell if one is within that margin. Signs are counted likewise. A percentage is null where the mean size is within the margin. Agreement between methods doesn't show that they're right.", "quantities": [{"quantity": "the adsorption energy, in eV", "methods_and_checks": ["Plane-wave PAW DFT on slabs in the DFT code, with no zero-point terms. A learned potential proposed the structures, r²SCAN+rVV10 converged them, and any other method is a single point on those. This sort of step hasn't been checked against measurements. Where 17 saddles from the same search were set against experiments, mostly for small molecules on silicon and metals, r²SCAN+rVV10's energy from the gas was off by 0.38 eV on average (70% of their mean size), and too low in 16. RPBE has no dispersion term, so can put a state that dispersion binds, as it does a large adsorbed molecule, far too high. The methods' agreement is therefore also counted without it."], "members": [{"member": "HBr", "note": "Its own record lists a doubt.", "r²SCAN+rVV10": -0.62, "HSE06-D3(BJ)": -0.64, "rev-vdW-DF2": -0.52, "RPBE": 0.04, "ωB97M-V": -0.55}, {"member": "HCl", "note": "Its own record lists a doubt.", "r²SCAN+rVV10": -0.61, "HSE06-D3(BJ)": -0.6, "rev-vdW-DF2": -0.51, "RPBE": 0.01, "ωB97M-V": -0.59}, {"member": "HF", "note": "Its own record lists a doubt. Its path starts with one bond already parted, for which no saddle was located.", "r²SCAN+rVV10": -0.77, "HSE06-D3(BJ)": -0.64, "rev-vdW-DF2": -0.61, "RPBE": -0.17, "ωB97M-V": -0.69}, {"member": "HI", "note": "Its own record lists a doubt.", "r²SCAN+rVV10": -0.56, "HSE06-D3(BJ)": -0.65, "rev-vdW-DF2": -0.46, "RPBE": 0.07, "ωB97M-V": -0.58}], "agreement": {"margin": 0.03, "all methods but RPBE": {"on_each_member's_sign": {"agree": 4, "disagree": 0}, "on_each_pair's_order": {"agree": 1, "disagree": 2, "too_close_to_tell": 3}}, "all methods": {"on_each_member's_sign": {"agree": 1, "disagree": 2, "too_close_to_tell": 1}, "on_each_pair's_order": {"agree": 1, "disagree": 2, "too_close_to_tell": 3}}, "HSE06-D3(BJ) against r²SCAN+rVV10": {"on_each_member's_sign": {"agree": 4, "disagree": 0}, "on_each_pair's_order": {"agree": 1, "disagree": 1, "too_close_to_tell": 4}, "mean_difference": 0.0075, "mean_absolute_difference_as_percent_of_the_mean_size": 9.8, "mean_absolute_difference_in_changes_between_members_as_percent_of_their_mean_size": 107.8}, "rev-vdW-DF2 against r²SCAN+rVV10": {"on_each_member's_sign": {"agree": 4, "disagree": 0}, "on_each_pair's_order": {"agree": 5, "disagree": 0, "too_close_to_tell": 1}, "mean_difference": 0.115, "mean_absolute_difference_as_percent_of_the_mean_size": 18.0, "mean_absolute_difference_in_changes_between_members_as_percent_of_their_mean_size": 28.1}, "ωB97M-V against r²SCAN+rVV10": {"on_each_member's_sign": {"agree": 4, "disagree": 0}, "on_each_pair's_order": {"agree": 3, "disagree": 0, "too_close_to_tell": 3}, "mean_difference": 0.0375, "mean_absolute_difference_as_percent_of_the_mean_size": 7.4, "mean_absolute_difference_in_changes_between_members_as_percent_of_their_mean_size": 54.7}, "RPBE against r²SCAN+rVV10": {"on_each_member's_sign": {"agree": 1, "disagree": 2, "too_close_to_tell": 1}, "on_each_pair's_order": {"agree": 4, "disagree": 0, "too_close_to_tell": 2}, "mean_difference": 0.628, "mean_absolute_difference_as_percent_of_the_mean_size": 98.0, "mean_absolute_difference_in_changes_between_members_as_percent_of_their_mean_size": 29.7}}}, {"quantity": "the reaction energy, in eV", "methods_and_checks": ["Plane-wave PAW DFT on slabs in the DFT code, with no zero-point terms. A learned potential proposed the structures, r²SCAN+rVV10 converged them, and any other method is a single point on those. This sort of step hasn't been checked against measurements. Where 17 saddles from the same search were set against experiments, mostly for small molecules on silicon and metals, r²SCAN+rVV10's energy from the gas was off by 0.38 eV on average (70% of their mean size), and too low in 16. RPBE has no dispersion term, so can put a state that dispersion binds, as it does a large adsorbed molecule, far too high. The methods' agreement is therefore also counted without it."], "members": [{"member": "HBr", "note": "Its own record lists a doubt. It's to the lowest product found, which is at another bond or site than the path. The path's own is -0.50 eV in r²SCAN+rVV10. The lowest product also has Hf91–O122, Hf107–O121, Hf107–O122 and Hf108–O123 formed, and Hf98–O122 parted, which its energy includes. r²SCAN+rVV10 chose that product, and in RPBE the record's other one is lower. ", "r²SCAN+rVV10": -0.66, "HSE06-D3(BJ)": -0.73, "rev-vdW-DF2": -0.51, "RPBE": -0.3, "ωB97M-V": -0.82}, {"member": "HCl", "note": "Its own record lists a doubt. It's to the lowest product found, which is at another bond or site than the path. The path's own is +1.64 eV in r²SCAN+rVV10. The lowest product also has Hf92–O121, Hf106–O122, Hf108–O121 and Hf108–O123 formed, and Hf97–O121 parted, which its energy includes. ", "r²SCAN+rVV10": -0.55, "HSE06-D3(BJ)": -0.55, "rev-vdW-DF2": -0.43, "RPBE": -0.23, "ωB97M-V": -0.7}, {"member": "HF", "note": "Its own record lists a doubt. It's to the lowest product found, which is at another bond or site than the path. The path's own is -0.41 eV in r²SCAN+rVV10.", "r²SCAN+rVV10": -0.56, "HSE06-D3(BJ)": -0.52, "rev-vdW-DF2": -0.52, "RPBE": -0.71, "ωB97M-V": -0.53}, {"member": "HI", "note": "Its own record lists a doubt. It's to the lowest product found, which is at another bond or site than the path. The path's own is -0.43 eV in r²SCAN+rVV10. The lowest product also has Hf92–O121, Hf106–O122, Hf108–O121 and Hf108–O123 formed, and Hf97–O121 parted, which its energy includes. r²SCAN+rVV10 chose that product, and in RPBE the record's other one is lower. ", "r²SCAN+rVV10": -0.67, "HSE06-D3(BJ)": -0.83, "rev-vdW-DF2": -0.5, "RPBE": -0.26, "ωB97M-V": -0.84}], "agreement": {"margin": 0.03, "all methods but RPBE": {"on_each_member's_sign": {"agree": 4, "disagree": 0}, "on_each_pair's_order": {"agree": 2, "disagree": 1, "too_close_to_tell": 3}}, "all methods": {"on_each_member's_sign": {"agree": 4, "disagree": 0}, "on_each_pair's_order": {"agree": 1, "disagree": 4, "too_close_to_tell": 1}}, "HSE06-D3(BJ) against r²SCAN+rVV10": {"on_each_member's_sign": {"agree": 4, "disagree": 0}, "on_each_pair's_order": {"agree": 4, "disagree": 0, "too_close_to_tell": 2}, "mean_difference": -0.0475, "mean_absolute_difference_as_percent_of_the_mean_size": 11.1, "mean_absolute_difference_in_changes_between_members_as_percent_of_their_mean_size": 145.7}, "rev-vdW-DF2 against r²SCAN+rVV10": {"on_each_member's_sign": {"agree": 4, "disagree": 0}, "on_each_pair's_order": {"agree": 2, "disagree": 0, "too_close_to_tell": 4}, "mean_difference": 0.12, "mean_absolute_difference_as_percent_of_the_mean_size": 19.7, "mean_absolute_difference_in_changes_between_members_as_percent_of_their_mean_size": 91.3}, "ωB97M-V against r²SCAN+rVV10": {"on_each_member's_sign": {"agree": 4, "disagree": 0}, "on_each_pair's_order": {"agree": 4, "disagree": 0, "too_close_to_tell": 2}, "mean_difference": -0.112, "mean_absolute_difference_as_percent_of_the_mean_size": 20.9, "mean_absolute_difference_in_changes_between_members_as_percent_of_their_mean_size": 132.6}, "RPBE against r²SCAN+rVV10": {"on_each_member's_sign": {"agree": 4, "disagree": 0}, "on_each_pair's_order": {"agree": 1, "disagree": 2, "too_close_to_tell": 3}, "mean_difference": 0.235, "mean_absolute_difference_as_percent_of_the_mean_size": 50.8, "mean_absolute_difference_in_changes_between_members_as_percent_of_their_mean_size": 373.9}}}]}